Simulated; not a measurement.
{"formula": "Ba", "space_group": "Im-3m", "property": "relaxed structure and ground state", "method": {"name": "r²SCAN+rVV10", "program": "dft", "in_general": "The crystal is relaxed with density functional theory in a plane-wave PAW code, using r²SCAN+rVV10, with spin. That is r²SCAN, a meta-GGA functional, with the nonlocal rVV10 term for dispersion forces. DFT starts from a learned potential's guess (PET-MAD or PET-OMat) where that lies near the starting structure, and from the starting structure too where the guess goes far. A few collinear magnetic orders are tried wherever a moment survives, and the relaxation keeps the starting symmetry unless such an order lowers it. All this is at 0 K, for perfectly ordered crystals, without zero-point energy, spin–orbit coupling or a Hubbard U."}, "structure": {"cell": {"a": 5.006}, "sites": [["Ba", "2a", 0, 0, 0]], "relaxed_in": "r²SCAN+rVV10", "starting_structure": "a measured one from the Crystallography Open Database", "before_relaxation": {"space_group": "Im-3m", "cell": {"a": 5.025}, "sites": [["Ba", "2a", 0, 0, 0]]}}, "values": {"volume_Å3_per_atom": 62.73, "density_g_per_cm3": 3.63, "formation_energy_eV_per_atom": 0.0, "cohesive_energy_eV_per_atom": 2.23, "band_gap_eV": 0.0, "magnetic_order": "none"}, "measured": ["Measured at 300 K: a = 5.025 Å (Wyckoff, Crystal Structures, volume 1, 1963; COD 9008529). The relaxed volume is 1.1% smaller."], "notes_on_the_results": {"notes": ["Relaxed Ba: space group Im-3m, 1 atom in the primitive cell, 62.73 Å³ per atom, 3.63 g/cm³", "Neighbours: Ba has 14 Ba (8 at 4.34 and 6 at 5.01 Å).", "Formation energy: 0.000 eV per atom, from bcc Ba (space group Im-3m).", "Magnetism: no moments survive from a start with parallel spins.", "Band gap (r²SCAN+rVV10): none, so it is a metal. The density of states at the Fermi level, averaged over about 0.1 eV, is 1.14 per eV per atom."]}, "run_times": {"this_calculation": ["r²SCAN+rVV10 single point (1 atom, 6×6×6 k-mesh, spin-polarised): 4 s on 4 vCPUs (AMD EPYC).", "r²SCAN+rVV10 relaxation, 2 runs (1 atom): 5 s (15×15×15 k-mesh, 2 steps) and 7 s (12×12×12 k-mesh, 4 steps) on 4 vCPUs (AMD EPYC).", "r²SCAN+rVV10 single point with band energies (1 atom, 9×9×9 k-mesh, bands at 132 k-points): 3 s on 4 vCPUs (AMD EPYC).", "Together these used 76 vCPU-seconds."]}}